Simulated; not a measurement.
{"material": "amorphous SiO₂/largely crystalline HfO₂ with an oxide layer of 75% P and 25% Al", "family": "dipole layers between amorphous silica and largely crystalline hafnia", "design": {"dopant": "P", "codopant": "Al", "share": 25}, "added_cations_1e14_per_cm2": {"Al": 1.81, "P": 5.44}, "method": "Learned potentials made this structure. NEP89 quenched the two films, and PET-MAD relaxed them, and then, with every mass set to 25 u, melted the middle of the stack at 5000 K, held it at 3200 K for 4.5 ps, cooled it to 1400 K in 9 ps and then to 100 K, and relaxed it. r²SCAN at 500 eV (PAW, Γ point, dipole correction) then relaxed it for up to 12 steps, towards 0.12 eV/Å. Atoms tagged 0 stayed where the potentials put them, and those tagged 2 moved as one body. The undoped stacks' and crystalline oxides' values were calculated beforehand in the DFT code, with the same PAW files. A threshold shift is the vacuum step of a blank, which is the same stack with a layer of HfO₂, less this stack's. In trials with P alone, no chain of bonds joined the silica to the hafnia in 3 of 16 cells. The shift of such a cell is that of two separate faces with the oxide between them, and not of a bonded gate stack.", "check_against_measurements": "This method missed its check: for six elements, differences between mean shifts were 0.32 V off, where 0.25 was allowed and predicting no change gives 0.44. That supports a large change's direction, and not its size. The other quantities are unchecked. Measured with Al alone, in other stacks: +40 mV for each 10¹⁴/cm² (Suarez-Segovia et al., IEEE Electron Device Letters), and +0.12 V for 0.56 nm of its oxide (Zheng et al., IEEE Transactions on Electron Devices, 2022). No measured shift was compared for P.", "limits": "There is no silicon channel, gate metal or fixed charge, and the layer was put at the interface by hand. The potentials have no explicit long-range electrostatics. PET-MAD's energies favour large dipoles more than r²SCAN's do, so it probably exaggerates differences between layers. The slab's free faces can set its gap. The melt's height is fixed by an assumed volume for each oxide, which the added thickness mostly repeats.", "note": "This is one small glass. Its step scatters from glass to glass by 0.6 to 1.2 V, depending on the layer, so only the mean of many is a prediction. A state's shares are as the DFT code divides it among the atoms, and another division would give other shares.", "zero_of_the_shifts": "The blank only adds HfO₂ to HfO₂, which should shift nothing, yet its vacuum step lies 0.26 ± 0.05 V from that of the stack with no layer, for an unknown cause. So the zero of these shifts is unsure by about that much, and those from the blank were mostly more negative than the measured ones.", "threshold_shift_of_all_cells_V": {"mean": -0.291, "standard_error": 0.093, "cells": 126, "mean_from_the_stack_with_no_layer": -0.027}, "r2SCAN": {"vacuum_step_hafnia_less_silica_eV": 0.146, "slab_gap_eV": 4.05, "highest_filled_state_shares": {"O": 0.96, "Si": 0.0, "Hf": 0.04, "Al": 0.0, "P": 0.0}, "lowest_empty_state_shares": {"O": 0.42, "Si": 0.01, "Hf": 0.55, "Al": 0.0, "P": 0.01}, "threshold_shift_V": -1.316, "largest_force_left_eV_per_angstrom": 0.081, "dopants": {"Al": {"effective_coordination_number": 4.72, "oxygen_bond_angstrom": 1.822, "share_of_its_oxygens_on_Si": 0.0, "share_of_its_oxygens_on_Hf": 0.7}, "P": {"effective_coordination_number": 3.88, "oxygen_bond_angstrom": 1.535, "share_of_its_oxygens_on_Si": 0.19, "share_of_its_oxygens_on_Hf": 0.43}}, "Si_O_Si_bridges": 46, "oxygens_on_one_Si": 4, "O_O_bonds": 0}, "structure_from_the_learned_potentials": {"cell_angstrom": [10.5, 10.5, 30.0], "elements": "O O O O O Si Si O O O O O O O Si O O Si O O O Si Si Si Si O O Si O O O Si O Si O O O O O O O Si O O O Si O Si O O Si Si O O Si O Si O O Si Si O O O Si O Si O O Si O Si Hf Hf Hf Hf Hf O O O O Hf O O Hf O Hf Hf Hf O O O O Hf O Hf O O O O O O O O O O O O O O O Hf Hf O Hf O Hf O O O Hf O Hf O O O O Hf O Hf O Hf Hf Hf O O O O O O O O O Hf Al O O Al O O O O P O O O O P O P P P O O P O O O O O", "tags": "11101111001111100001111010001011000001101101100001000001001011000110000121212121212221212211122211122221221121121221221211112211111121221221221111111111111111111111111111", "positions_angstrom": [[3.025, 9.124, 13.053], [2.417, 7.855, 10.818], [2.139, 4.786, 10.228], [6.349, 4.383, 5.9], [6.982, 9.007, 9.384], [3.315, 7.8, 12.192], [1.744, 3.614, 11.269], [4.822, 7.618, 11.659], [3.03, 7.819, 6.252], [0.044, 4.913, 8.63], [10.486, 0.305, 10.051], [8.098, 3.909, 12.128], [7.863, 10.296, 11.475], [5.99, 5.306, 11.711], [2.613, 0.161, 13.267], [4.617, 9.996, 6.42], [5.6, 1.878, 5.906], [1.66, 4.864, 8.686], [2.139, 3.711, 7.654], [2.989, 3.374, 12.263], [7.408, 7.637, 11.598], [6.589, 3.822, 11.553], [2.482, 8.916, 9.556], [7.954, 4.515, 6.164], [6.099, 6.784, 11.118], [3.749, 8.804, 8.601], [10.024, 2.492, 7.586], [2.183, 3.877, 6.033], [6.552, 3.17, 10.052], [4.959, 3.397, 7.979], [1.411, 0.681, 12.329], [9.395, 3.12, 11.597], [3.728, 3.622, 5.603], [8.817, 10.15, 6.3], [9.662, 0.844, 5.568], [1.021, 2.878, 5.438], [1.15, 9.013, 8.599], [5.643, 2.909, 12.501], [6.246, 6.571, 9.507], [2.187, 6.271, 8.091], [0.304, 3.822, 12.017], [4.224, 2.328, 12.005], [5.723, 0.973, 8.379], [9.414, 8.523, 10.083], [2.601, 10.388, 10.219], [6.803, 7.678, 8.451], [1.872, 5.429, 5.625], [10.202, 9.527, 9.082], [5.679, 7.827, 7.282], [3.935, 1.026, 12.911], [5.149, 3.364, 6.352], [10.038, 2.383, 5.958], [9.385, 9.998, 7.801], [8.171, 4.303, 7.779], [5.798, 0.552, 6.796], [4.321, 2.073, 10.383], [9.48, 3.697, 8.528], [8.848, 3.365, 5.418], [9.309, 1.64, 12.296], [4.233, 8.568, 7.087], [7.948, 8.862, 10.687], [9.261, 3.07, 9.993], [7.244, 10.468, 6.417], [8.555, 5.945, 5.647], [9.135, 7.288, 6.367], [1.53, 2.327, 10.308], [5.396, 2.377, 9.183], [8.223, 7.359, 7.726], [0.26, 7.228, 6.544], [1.817, 6.752, 6.58], [8.934, 8.699, 5.565], [1.362, 0.787, 10.716], [1.006, 1.367, 24.146], [4.587, 1.488, 20.409], [3.601, 3.117, 23.061], [0.248, 8.27, 20.429], [8.849, 6.617, 23.038], [0.982, 6.314, 20.284], [2.484, 4.866, 22.766], [10.352, 4.163, 18.236], [7.729, 4.868, 22.753], [5.159, 6.828, 17.458], [4.972, 3.121, 24.535], [7.414, 10.111, 24.571], [6.266, 1.365, 24.157], [6.61, 9.143, 19.915], [3.602, 6.619, 23.058], [1.186, 2.374, 18.958], [8.847, 10.117, 23.037], [2.158, 3.115, 24.582], [5.568, 2.938, 17.432], [7.966, 0.276, 18.312], [3.968, 10.004, 20.88], [6.266, 4.867, 24.155], [10.216, 3.117, 24.513], [1.01, 4.864, 24.148], [0.955, 1.171, 16.928], [3.782, 3.325, 20.829], [3.991, 5.479, 18.342], [5.011, 1.373, 22.576], [5.011, 8.367, 22.574], [7.415, 6.617, 24.569], [2.157, 6.617, 24.575], [2.56, 1.17, 19.492], [7.73, 8.366, 22.75], [10.258, 1.37, 22.556], [6.501, 1.663, 20.189], [10.073, 1.182, 19.008], [10.259, 8.371, 22.558], [7.281, 2.422, 15.352], [1.139, 3.718, 20.449], [6.268, 8.364, 24.153], [7.771, 7.592, 19.367], [7.414, 3.118, 24.571], [1.01, 8.368, 24.146], [3.631, 6.617, 20.925], [3.599, 10.12, 23.057], [4.97, 10.12, 24.529], [1.628, 9.216, 19.532], [2.156, 10.118, 24.579], [3.95, 3.898, 16.921], [8.95, 6.747, 20.899], [6.197, 9.984, 17.938], [5.754, 5.2, 16.352], [10.217, 6.618, 24.512], [4.97, 6.619, 24.534], [8.932, 3.156, 20.827], [4.879, 8.147, 20.476], [8.696, 5.767, 18.646], [2.81, 4.971, 20.008], [7.557, 0.59, 13.756], [9.968, 4.9, 20.425], [8.847, 3.118, 23.038], [8.398, 1.216, 20.249], [2.483, 1.369, 22.763], [10.258, 4.865, 22.56], [9.073, 10.002, 20.986], [2.485, 8.371, 22.765], [5.009, 4.872, 22.575], [9.534, 8.564, 18.801], [10.214, 10.123, 24.511], [7.73, 1.366, 22.76], [4.7, 0.513, 18.608], [9.821, 10.261, 17.554], [3.094, 10.007, 18.842], [4.302, 8.52, 18.522], [2.868, 10.156, 17.006], [6.777, 3.726, 16.478], [2.484, 3.692, 18.242], [8.915, 0.519, 15.864], [0.163, 8.631, 16.443], [10.075, 6.145, 16.528], [9.403, 5.078, 17.472], [6.856, 8.044, 17.465], [3.162, 2.088, 16.142], [3.077, 4.98, 15.277], [2.05, 0.348, 14.779], [2.318, 0.835, 16.236], [6.009, 6.658, 19.487], [0.791, 7.262, 16.595], [7.546, 0.929, 15.315], [2.984, 6.442, 14.905], [9.678, 9.755, 13.18], [8.433, 4.324, 16.614], [8.725, 0.249, 12.719], [1.497, 6.973, 15.172], [3.064, 6.602, 13.333], [6.43, 0.118, 15.96], [3.981, 7.283, 15.683], [1.682, 6.931, 17.704]]}, "structure_after_r2SCAN": {"cell_angstrom": [10.5, 10.5, 30.0], "elements": "O O O O O Si Si O O O O O O O Si O O Si O O O Si Si Si Si O O Si O O O Si O Si O O O O O O O Si O O O Si O Si O O Si Si O O Si O Si O O Si Si O O O Si O Si O O Si O Si Hf Hf Hf Hf Hf O O O O Hf O O Hf O Hf Hf Hf O O O O Hf O Hf O O O O O O O O O O O O O O O Hf Hf O Hf O Hf O O O Hf O Hf O O O O Hf O Hf O Hf Hf Hf O O O O O O O O O Hf Al O O Al O O O O P O O O O P O P P P O O P O O O O O", "tags": "11101111001111100001111010001011000001101101100001000001001011000110000121212121212221212211122211122221221121121221221211112211111121221221221111111111111111111111111111", "positions_angstrom": [[3.055, 9.135, 12.99], [2.392, 7.89, 10.775], [2.155, 4.798, 10.218], [6.349, 4.383, 5.9], [6.972, 9.016, 9.357], [3.327, 7.826, 12.113], [1.736, 3.636, 11.264], [4.825, 7.672, 11.547], [3.03, 7.819, 6.252], [0.044, 4.913, 8.63], [10.486, 0.323, 10.013], [8.092, 3.931, 12.12], [7.864, 10.375, 11.35], [5.998, 5.343, 11.71], [2.634, 0.168, 13.195], [4.617, 9.996, 6.42], [5.6, 1.878, 5.906], [1.66, 4.864, 8.686], [2.139, 3.711, 7.654], [2.97, 3.369, 12.258], [7.402, 7.688, 11.587], [6.582, 3.851, 11.552], [2.48, 8.953, 9.538], [7.954, 4.515, 6.164], [6.112, 6.812, 11.103], [3.749, 8.804, 8.601], [10.024, 2.492, 7.586], [2.183, 3.877, 6.033], [6.548, 3.185, 10.052], [4.959, 3.397, 7.979], [1.42, 0.673, 12.265], [9.394, 3.158, 11.587], [3.728, 3.622, 5.603], [8.817, 10.15, 6.3], [9.662, 0.844, 5.568], [1.021, 2.878, 5.438], [1.15, 9.013, 8.599], [5.623, 2.953, 12.492], [6.286, 6.558, 9.499], [2.187, 6.271, 8.091], [0.297, 3.872, 11.998], [4.22, 2.352, 11.985], [5.723, 0.973, 8.379], [9.408, 8.526, 10.071], [2.608, 10.445, 10.139], [6.803, 7.678, 8.451], [1.872, 5.429, 5.625], [10.202, 9.527, 9.082], [5.679, 7.827, 7.282], [3.961, 1.019, 12.839], [5.149, 3.364, 6.352], [10.038, 2.383, 5.958], [9.385, 9.998, 7.801], [8.171, 4.303, 7.779], [5.798, 0.552, 6.796], [4.309, 2.108, 10.363], [9.48, 3.697, 8.528], [8.848, 3.365, 5.418], [9.35, 1.666, 12.244], [4.233, 8.568, 7.087], [7.944, 8.896, 10.66], [9.248, 3.083, 9.986], [7.244, 10.468, 6.417], [8.555, 5.945, 5.647], [9.135, 7.288, 6.367], [1.503, 2.365, 10.285], [5.4, 2.384, 9.184], [8.223, 7.359, 7.726], [0.26, 7.228, 6.544], [1.817, 6.752, 6.58], [8.934, 8.699, 5.565], [1.36, 0.816, 10.666], [1.09, 1.49, 23.908], [4.658, 1.631, 20.185], [3.684, 3.24, 22.823], [0.297, 8.397, 20.212], [8.932, 6.74, 22.8], [1.041, 6.436, 20.065], [2.568, 4.988, 22.527], [10.428, 4.293, 17.977], [7.813, 4.99, 22.515], [5.22, 6.949, 17.248], [5.055, 3.244, 24.296], [7.497, 10.234, 24.333], [6.349, 1.488, 23.919], [6.691, 9.254, 19.702], [3.685, 6.741, 22.82], [1.235, 2.49, 18.789], [8.93, 10.239, 22.799], [2.241, 3.237, 24.344], [5.657, 3.102, 17.273], [8.019, 0.4, 18.097], [4.048, 10.119, 20.63], [6.35, 4.989, 23.916], [10.299, 3.239, 24.275], [1.094, 4.987, 23.91], [0.99, 1.336, 16.739], [3.852, 3.459, 20.596], [4.024, 5.617, 18.112], [5.094, 1.496, 22.338], [5.095, 8.49, 22.336], [7.498, 6.74, 24.331], [2.24, 6.74, 24.336], [2.607, 1.297, 19.321], [7.814, 8.489, 22.512], [10.341, 1.493, 22.318], [6.57, 1.769, 19.951], [10.136, 1.279, 18.808], [10.342, 8.494, 22.32], [7.248, 2.577, 15.096], [1.196, 3.857, 20.241], [6.351, 8.487, 23.915], [7.846, 7.718, 19.118], [7.498, 3.241, 24.333], [1.093, 8.491, 23.907], [3.71, 6.736, 20.692], [3.683, 10.243, 22.819], [5.054, 10.243, 24.291], [1.711, 9.332, 19.388], [2.239, 10.24, 24.34], [4.005, 3.994, 16.747], [9.008, 6.881, 20.652], [6.234, 10.107, 17.767], [5.793, 5.33, 16.11], [10.3, 6.741, 24.274], [5.054, 6.741, 24.296], [9.011, 3.28, 20.581], [4.955, 8.256, 20.255], [8.741, 5.887, 18.392], [2.864, 5.099, 19.801], [7.512, 0.664, 13.596], [10.03, 5.03, 20.194], [8.931, 3.24, 22.8], [8.468, 1.338, 20.043], [2.566, 1.492, 22.525], [10.342, 4.988, 22.322], [9.145, 10.108, 20.744], [2.569, 8.493, 22.526], [5.092, 4.994, 22.337], [9.599, 8.702, 18.555], [10.298, 10.245, 24.273], [7.813, 1.489, 22.521], [4.737, 0.658, 18.384], [9.843, 10.406, 17.34], [3.162, 10.133, 18.704], [4.382, 8.657, 18.3], [2.858, 10.256, 16.886], [6.82, 3.879, 16.255], [2.556, 3.786, 18.062], [8.916, 0.718, 15.656], [0.137, 8.766, 16.159], [10.096, 6.269, 16.273], [9.457, 5.192, 17.229], [6.907, 8.18, 17.227], [3.245, 2.161, 15.963], [3.05, 5.063, 15.154], [2.061, 0.406, 14.674], [2.357, 0.943, 16.106], [6.08, 6.776, 19.244], [0.781, 7.413, 16.356], [7.528, 1.086, 15.142], [2.985, 6.516, 14.759], [9.616, 9.752, 13.062], [8.49, 4.425, 16.373], [8.704, 0.292, 12.621], [1.511, 7.092, 14.947], [3.089, 6.594, 13.181], [6.425, 0.28, 15.799], [3.992, 7.382, 15.48], [1.668, 7.116, 17.478]]}, "run_times": ["melt and quench of 2 cells with the learned potential PET-MAD, 64 runs (170 atoms): 2,314 to 6,516 s each on 4 vCPUs (AMD EPYC, Intel Xeon).", "r²SCAN relaxation, 128 runs (170 atoms): 113 to 1,440 s each on 16 vCPUs (AMD EPYC, Intel Xeon).", "HSE06 single point, 3 runs (170 atoms): 576 to 967 s each on 16 vCPUs (AMD EPYC, Intel Xeon)."]}